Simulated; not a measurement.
{"material": "Al(001) on TiSi₂(001) (C54 structure)", "family": "metal films on silicides and a germanide", "design": {"metal": "Al(001)", "substrate": "TiSi2(001)"}, "interface": "Al(001) on TiSi₂(001) (C54 structure)", "metal_structure": "fcc", "model": "A clean film on a clean face, at 0 K. It is strained to a common cell with at least six of its atoms to a layer, and never to a smaller one or a multiple of that, even where the two lattices match, so it usually meets the face at many different sites. The work of adhesion is the work to part them, or twice the metal's surface energy if that is less. The contact angle follows from it by the Young–Dupré equation.", "method": "r²SCAN+rVV10 with PAW at 450 eV, in the DFT code. The learned potential PET-MAD searched for the face's reconstruction and the film's placing, and DFT relaxed the lowest that it found, with the ceramic's lower half held and the film's outer layers rigid. There is no dipole correction. Each material's crystal and surface energy, and an insulator's band edges, were calculated once beforehand, and aren't among this design's timed runs.", "check_against_measurements": {"summary": "No measurement of wetting was found for these crystals, so the values are unchecked. On insulating oxides and halides, the same method's changes were 0.73 J/m² off, against 0.84 for predicting none.", "properties": {}}, "work_of_adhesion_J_per_m2": 2.39, "work_to_part_J_per_m2": 2.54, "work_to_part_before_sides_relax_J_per_m2": 2.68, "work_to_part_by_PET_MAD_J_per_m2": 2.22, "given_back_as_sides_relax_J_per_m2": {"film": 0.09, "ceramic": 0.05}, "contact_angle_degrees": 0, "metal_surface_energy_J_per_m2": 1.2, "ceramic_surface_energy_mean_of_both_faces_J_per_m2": 2.26, "first_layer_above_highest_ceramic_atom_angstrom": 2.12, "first_layer_to_nearest_ceramic_atom": {"Al–Si": {"least_angstrom": 2.47, "mean_angstrom": 2.66, "film_atoms": 12, "film_atoms_near_the_least": 10, "near_means_within_angstrom": 0.35}, "Al–Ti": {"least_angstrom": 2.59, "mean_angstrom": 2.85, "film_atoms": 12, "film_atoms_near_the_least": 8, "near_means_within_angstrom": 0.35}}, "in_the_top_angstrom_of_a_cell_of_the_bare_face": "1 Ti and 2 Si", "area_angstrom2": 97.9, "film_principal_strains": [0.029, -0.0035], "angle_as_laid_between_film_shortest_in_plane_bond_and_face_shortest_repeat_degrees": 13.9, "k_mesh": [3, 2, 1], "crystals": ["TiSi₂ is indexed in Fddd, with a = 4.771 Å, b = 8.210 Å, c = 8.514 Å, as DFT relaxed it. It started from the Crystallography Open Database's entry 1532210, which PET-MAD relaxed first."], "structure_relaxed_by_PET_MAD": {"cell_angstrom": [[-7.099, 4.125, 0.0], [-2.443, -12.375, 0.0], [0.0, 0.0, 25.684]], "elements": ["Si", "Si", "Si", "Si", "Si", "Si", "Si", "Si", "Si", "Si", "Ti", "Ti", "Ti", "Ti", "Ti", "Ti", "Ti", "Ti", "Ti", "Ti", "Si", "Si", "Si", "Si", "Si", "Si", "Si", "Si", "Si", "Si", "Ti", "Ti", "Ti", "Ti", "Ti", "Si", "Si", "Si", "Si", "Si", "Si", "Si", "Si", "Si", "Si", "Ti", "Ti", "Ti", "Ti", "Ti", "Si", "Si", "Si", "Si", "Si", "Si", "Si", "Si", "Si", "Si", "Al", "Al", "Al", "Al", "Al", "Al", "Al", "Al", "Al", "Al", "Al", "Al", "Al", "Al", "Al", "Al", "Al", "Al", "Al", "Al", "Al", "Al", "Al", "Al", "Al", "Al", "Al", "Al", "Al", "Al", "Al", "Al", "Al", "Al", "Al", "Al", "Al", "Al", "Al", "Al", "Al", "Al", "Al", "Al", "Al", "Al", "Al", "Al"], "positions_angstrom": [[-3.575, -7.642, 5.513], [-5.926, -3.518, 5.513], [-1.178, -3.518, 5.513], [-3.529, 0.607, 5.513], [-8.323, -7.642, 5.513], [-3.617, -4.732, 5.513], [-5.968, -0.607, 5.513], [-1.22, -0.607, 5.513], [-6.014, -8.857, 5.513], [-8.365, -4.732, 5.513], [-5.97, -6.187, 5.5], [-1.222, -6.187, 5.5], [-3.573, -2.062, 5.5], [-5.924, 2.062, 5.5], [-3.619, -10.312, 5.5], [-3.595, -6.187, 7.63], [-5.946, -2.062, 7.63], [-1.198, -2.062, 7.63], [-3.549, 2.062, 7.63], [-8.343, -6.187, 7.63], [-5.99, -4.796, 7.63], [-1.243, -4.796, 7.63], [-3.593, -0.671, 7.63], [-5.944, 3.454, 7.63], [-3.64, -8.92, 7.63], [-8.299, -3.454, 7.63], [-3.551, -3.454, 7.63], [-5.902, 0.671, 7.63], [-1.154, 0.671, 7.63], [-5.948, -7.579, 7.63], [-2.404, -8.27, 9.776], [-4.773, -4.125, 9.76], [-7.12, -0.005, 9.755], [-2.367, -0.01, 9.762], [-7.177, -8.241, 9.777], [-2.38, -5.533, 9.784], [-4.705, -1.371, 9.758], [-7.068, 2.706, 9.752], [-4.77, -9.625, 9.796], [-7.098, -5.529, 9.759], [-4.813, -6.89, 9.788], [-7.17, -2.715, 9.75], [-2.436, -2.762, 9.752], [-4.761, 1.394, 9.787], [-2.484, -10.979, 9.761], [-2.481, -4.196, 11.922], [-4.662, 0.056, 11.935], [-0.036, -0.069, 11.858], [-4.798, -8.258, 12.021], [-7.099, -4.064, 11.854], [-2.422, -6.89, 11.879], [-4.718, -2.638, 11.892], [-7.3, 1.357, 11.874], [-4.682, -10.962, 11.89], [-7.231, -6.789, 11.939], [-4.898, -5.554, 11.884], [-6.952, -1.364, 11.879], [-2.43, -1.505, 11.889], [-4.736, 2.757, 11.882], [-2.328, -9.712, 11.94], [-10.32, -5.078, 14.252], [-7.477, -4.672, 14.361], [-9.282, -7.788, 14.4], [-6.44, -7.393, 14.261], [-10.892, -2.366, 14.045], [-11.272, -11.33, 14.186], [-8.517, -10.505, 13.986], [-12.937, -5.957, 14.034], [-10.646, -14.278, 13.983], [-7.888, -13.486, 14.177], [-12.029, -8.521, 14.077], [-14.251, -12.166, 14.066], [-11.916, -4.156, 16.278], [-9.172, -3.426, 16.163], [-11.192, -6.898, 16.18], [-8.364, -6.217, 16.308], [-5.551, -5.543, 16.168], [-13.136, -10.35, 16.1], [-10.359, -9.665, 16.165], [-7.563, -9.023, 16.18], [-12.356, -13.088, 16.134], [-9.584, -12.413, 16.134], [-6.823, -11.731, 16.138], [-8.821, -15.159, 16.154], [-10.142, -5.188, 18.189], [-7.369, -4.501, 18.189], [-9.367, -7.938, 18.189], [-6.593, -7.251, 18.189], [-10.918, -2.439, 18.189], [-11.364, -11.376, 18.189], [-8.591, -10.688, 18.189], [-12.916, -5.876, 18.189], [-10.588, -14.126, 18.189], [-7.815, -13.438, 18.189], [-12.14, -8.626, 18.189], [-14.137, -12.063, 18.189], [-11.917, -4.157, 20.184], [-9.144, -3.47, 20.184], [-11.141, -6.907, 20.184], [-8.368, -6.22, 20.184], [-5.595, -5.532, 20.184], [-13.139, -10.345, 20.184], [-10.365, -9.657, 20.184], [-7.592, -8.97, 20.184], [-12.363, -13.094, 20.184], [-9.589, -12.407, 20.184], [-6.816, -11.72, 20.184], [-8.814, -15.157, 20.184]]}, "structure_relaxed_by_DFT": {"cell_angstrom": [[-7.099, 4.125, 0.0], [-2.443, -12.375, 0.0], [0.0, 0.0, 25.684]], "elements": ["Si", "Si", "Si", "Si", "Si", "Si", "Si", "Si", "Si", "Si", "Ti", "Ti", "Ti", "Ti", "Ti", "Ti", "Ti", "Ti", "Ti", "Ti", "Si", "Si", "Si", "Si", "Si", "Si", "Si", "Si", "Si", "Si", "Ti", "Ti", "Ti", "Ti", "Ti", "Si", "Si", "Si", "Si", "Si", "Si", "Si", "Si", "Si", "Si", "Ti", "Ti", "Ti", "Ti", "Ti", "Si", "Si", "Si", "Si", "Si", "Si", "Si", "Si", "Si", "Si", "Al", "Al", "Al", "Al", "Al", "Al", "Al", "Al", "Al", "Al", "Al", "Al", "Al", "Al", "Al", "Al", "Al", "Al", "Al", "Al", "Al", "Al", "Al", "Al", "Al", "Al", "Al", "Al", "Al", "Al", "Al", "Al", "Al", "Al", "Al", "Al", "Al", "Al", "Al", "Al", "Al", "Al", "Al", "Al", "Al", "Al", "Al", "Al"], "positions_angstrom": [[-3.575, -7.642, 5.513], [-5.926, -3.518, 5.513], [-1.178, -3.518, 5.513], [-3.529, 0.607, 5.513], [-8.323, -7.642, 5.513], [-3.617, -4.732, 5.513], [-5.968, -0.607, 5.513], [-1.22, -0.607, 5.513], [-6.014, -8.857, 5.513], [-8.365, -4.732, 5.513], [-5.97, -6.187, 5.5], [-1.222, -6.187, 5.5], [-3.573, -2.062, 5.5], [-5.924, 2.062, 5.5], [-3.619, -10.312, 5.5], [-3.595, -6.187, 7.63], [-5.946, -2.062, 7.63], [-1.198, -2.062, 7.63], [-3.549, 2.062, 7.63], [-8.343, -6.187, 7.63], [-5.99, -4.796, 7.63], [-1.243, -4.796, 7.63], [-3.593, -0.671, 7.63], [-5.944, 3.454, 7.63], [-3.64, -8.92, 7.63], [-8.299, -3.454, 7.63], [-3.551, -3.454, 7.63], [-5.902, 0.671, 7.63], [-1.154, 0.671, 7.63], [-5.948, -7.579, 7.63], [-2.398, -8.272, 9.792], [-4.775, -4.121, 9.776], [-7.123, -0.001, 9.77], [-2.369, -0.008, 9.776], [-7.19, -8.23, 9.792], [-2.382, -5.544, 9.8], [-4.712, -1.367, 9.771], [-7.065, 2.692, 9.765], [-4.777, -9.626, 9.81], [-7.094, -5.532, 9.772], [-4.812, -6.88, 9.808], [-7.177, -2.695, 9.766], [-2.435, -2.759, 9.768], [-4.761, 1.413, 9.803], [-2.494, -10.967, 9.774], [-2.491, -4.204, 11.937], [-4.658, 0.073, 11.945], [-0.041, -0.072, 11.87], [-4.8, -8.256, 12.027], [-7.102, -4.053, 11.871], [-2.438, -6.914, 11.912], [-4.717, -2.63, 11.914], [-7.318, 1.342, 11.914], [-4.679, -10.969, 11.913], [-7.238, -6.773, 11.967], [-4.907, -5.541, 11.912], [-6.936, -1.34, 11.916], [-2.429, -1.503, 11.912], [-4.724, 2.782, 11.912], [-2.343, -9.722, 11.971], [-10.292, -5.042, 14.259], [-7.473, -4.652, 14.36], [-9.264, -7.782, 14.378], [-6.44, -7.394, 14.255], [-10.902, -2.359, 14.033], [-11.26, -11.306, 14.186], [-8.506, -10.509, 13.975], [-12.914, -5.938, 14.025], [-10.645, -14.282, 13.967], [-7.897, -13.489, 14.177], [-12.007, -8.496, 14.064], [-14.258, -12.168, 14.055], [-11.915, -4.152, 16.263], [-9.172, -3.418, 16.179], [-11.174, -6.893, 16.187], [-8.364, -6.215, 16.302], [-5.559, -5.534, 16.184], [-13.137, -10.341, 16.139], [-10.356, -9.637, 16.175], [-7.554, -9.012, 16.181], [-12.358, -13.069, 16.106], [-9.586, -12.404, 16.156], [-6.814, -11.736, 16.11], [-8.818, -15.169, 16.166], [-10.141, -5.187, 18.163], [-7.368, -4.5, 18.163], [-9.365, -7.937, 18.163], [-6.592, -7.25, 18.163], [-10.917, -2.437, 18.163], [-11.362, -11.374, 18.163], [-8.589, -10.687, 18.163], [-12.914, -5.875, 18.163], [-10.586, -14.124, 18.163], [-7.813, -13.437, 18.163], [-12.138, -8.624, 18.163], [-14.136, -12.062, 18.163], [-11.916, -4.156, 20.157], [-9.142, -3.468, 20.157], [-11.14, -6.906, 20.157], [-8.366, -6.218, 20.157], [-5.593, -5.531, 20.157], [-13.137, -10.343, 20.157], [-10.364, -9.656, 20.157], [-7.59, -8.968, 20.157], [-12.361, -13.093, 20.157], [-9.588, -12.406, 20.157], [-6.814, -11.718, 20.157], [-8.812, -15.156, 20.157]]}, "work_of_adhesion_is_capped": "The calculated work to part is larger than the metal's own work of cohesion, so the work of adhesion is the latter. The work to part is the interface's, and a margin of under about 0.1 J/m² doesn't settle which would break first.", "run_times": ["search of a film's placings with PET-MAD (108 atoms): 112 s on 16 vCPUs (AMD EPYC).", "r²SCAN+rVV10 relaxation of a slab, 5 runs (48 to 108 atoms): 30 to 286 s each on 16 vCPUs (AMD EPYC, Intel Xeon)."]}